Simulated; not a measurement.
{"formula": "Na10SrSn12", "space_group": "I-43m", "property": "electric field gradients and quadrupole couplings", "method": {"name": "r²SCAN", "program": "dft", "known_error": "In our tests on 74 crystals, 83 quadrupole couplings of various elements lay typically 10% from the measured ones, and within 25% four times in five, though small ones can be far off."}, "notes": ["The gradients are for atoms at rest. Vzz is the tensor's principal value of largest size. A coupling is the size of eQVzz/h, for the isotope's tabulated quadrupole moment Q (Stone, IAEA, INDC(NDS)-0833, 2021). A site's number counts its element's sites in the structure's order.", "Spin–orbit coupling is left out, which can move the gradients at and beside Sn. In our tests it moved some heavy elements' by next to nothing, and Bi's in Bi₂Se₃ by over half."], "values": {"sites": {"Na1": {"Vzz_1e21_V_per_m2": -0.172, "asymmetry": 0.0, "Vzz_axis": "along ⟨111⟩ (towards a neighbouring Sr)", "isotope": "23Na", "quadrupole_coupling_size_MHz": 0.432, "highest_NQR_line_MHz": 0.216}, "Na2": {"Vzz_1e21_V_per_m2": 0.174, "asymmetry": 0.0, "Vzz_axis": "along ⟨100⟩", "isotope": "23Na", "quadrupole_coupling_size_MHz": 0.437, "highest_NQR_line_MHz": 0.219}, "Sr": {"Vzz_1e21_V_per_m2": 0.0}, "Sn": {"Vzz_1e21_V_per_m2": -9.48, "asymmetry": 0.72}}}, "structure": {"cell": {"a": 11.261}, "sites": [["Na", "8c", 0.1941, 0.1941, 0.1941], ["Na", "12d", 0.25, 0.5, 0], ["Sr", "2a", 0, 0, 0], ["Sn", "24g", 0.0917, 0.0917, 0.7202]], "relaxed_in": "r²SCAN", "starting_structure": "a measured one from the Crystallography Open Database"}, "ground_state": {"method": "r²SCAN", "program": "dft", "energy_above_hull_meV_per_atom": 0, "magnetic_order": "none"}, "notes_on_the_results": {"notes": ["The remaining notes are on the crystal's structure and ground state.", "At its size, the gap in r²SCAN is typically 20 to 40% too narrow, by our tests, and can be under half the real one."]}, "run_times": {"this_property": ["r²SCAN single point with electric field gradients (23 atoms, 4×4×4 k-mesh): 23 s on 4 vCPUs (AMD EPYC)."]}}